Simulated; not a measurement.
{"formula": "Hf2ON2", "space_group": "P1", "property": "orbital make-up of the electronic states", "method": {"name": "r²SCAN, with Löwdin's projections of the states", "program": "our DFT code", "known_error": "In our tests on 61 crystals, our DFT code and VASP agreed within 0.05 eV on a centre and 1 point on a share nine times in ten, but another choice of orbitals often changes a share by 10 to 60% of itself, and typically moves a centre by 0.1 eV, or by 0.3 for an early metal's d and 0.7 for a metal's p."}, "notes": ["Our DFT code projects the states on free atoms' orbitals, made orthogonal by Löwdin's method, and our own script averages over energy, so counts and shares are approximate.", "A shell's centre is the mean energy of the middle 80% of its filled states, over all its element's atoms, and its marks are the means around their 10% and 90% points. Its count includes its share of the bonds, so a formally empty shell has one too.", "What a shell has below the lowest energy that is counted, as in the 2s bands of N, O and F, is left out, so its count can be short.", "Energies are from the valence-band top, and states are counted down to −12 eV. A shell may have gaps between its marks, so its centre is a mean and needn't be a level. Weight in a distant band can pull a mark far out, and the centre too.", "The shares of the highest filled and the lowest empty state are means over any states that are degenerate with them. Those within 0.3 eV can differ, since a flatter band nearby can outweigh that state.", "The rest of the states lies in shells that aren't named, such as most elements' outer s, or in no orbital, as between the atoms. Most metals' empty p shells aren't projected on, so their neighbours' counts and shares take in part of that weight.", "These states are calculated without spin–orbit coupling, which would split Hf 5d.", "The remaining notes are on the crystal's structure and ground state.", "The gap in r²SCAN is typically 20 to 30% too narrow, by our tests."], "structure": {"cell": {"a": 8.698, "b": 8.701, "c": 8.708, "alpha": 109.4, "beta": 109.53, "gamma": 109.43}, "sites": [["Hf", "1a", 0, 0, 0], ["Hf", "1a", 0.0003, 0.4988, 0.5009], ["Hf", "1a", 0.0344, 0.7406, 0.2729], ["Hf", "1a", 0.2194, 0.9568, 0.745], ["Hf", "1a", 0.2521, 0.2051, 0.4489], ["Hf", "1a", 0.2537, 0.7054, 0.961], ["Hf", "1a", 0.295, 0.5288, 0.2456], ["Hf", "1a", 0.4754, 0.2478, 0.2118], ["Hf", "1a", 0.5093, 0.9967, 0.4893], ["Hf", "1a", 0.517, 0.4935, 0.0045], ["Hf", "1a", 0.5349, 0.7457, 0.7899], ["Hf", "1a", 0.7242, 0.4474, 0.744], ["Hf", "1a", 0.7468, 0.271, 0.0279], ["Hf", "1a", 0.7627, 0.78, 0.5295], ["Hf", "1a", 0.7833, 0.0215, 0.2396], ["Hf", "1a", 0.9593, 0.2307, 0.707], ["O", "1a", 0.0412, 0.4783, 0.2586], ["O", "1a", 0.0583, 0.2698, 0.5133], ["O", "1a", 0.2305, 0.4444, 0.9603], ["O", "1a", 0.2417, 0.9545, 0.006], ["O", "1a", 0.2792, 0.0042, 0.5434], ["O", "1a", 0.4547, 0.4559, 0.7199], ["O", "1a", 0.4911, 0.7478, 0.5279], ["O", "1a", 0.7694, 0.7133, 0.751], ["N", "1a", 0.0183, 0.0378, 0.7728], ["N", "1a", 0.2254, 0.2646, 0.2304], ["N", "1a", 0.2642, 0.7612, 0.2222], ["N", "1a", 0.2782, 0.7323, 0.7202], ["N", "1a", 0.4671, 0.2165, 0.9463], ["N", "1a", 0.5105, 0.227, 0.4607], ["N", "1a", 0.5352, 0.759, 0.0387], ["N", "1a", 0.5472, 0.5265, 0.2664], ["N", "1a", 0.732, 0.9792, 0.4498], ["N", "1a", 0.7351, 0.2541, 0.271], ["N", "1a", 0.7412, 0.2135, 0.7655], ["N", "1a", 0.7618, 0.0201, 0.9773], ["N", "1a", 0.7771, 0.5358, 0.0278], ["N", "1a", 0.958, 0.7177, 0.4792], ["N", "1a", 0.9708, 0.5035, 0.7343], ["N", "1a", 0.9977, 0.9504, 0.2273]], "relaxed_in": "r²SCAN", "starting_structure": "a calculated one from the Materials Project"}, "values": {"filled_shells": {"Hf 5d": {"electrons_per_atom": 1.9, "centre_eV": -3.33, "lower_mark_eV": -5.2, "upper_mark_eV": -1.2}, "O 2p": {"electrons_per_atom": 5.0, "centre_eV": -4.06, "lower_mark_eV": -5.3, "upper_mark_eV": -1.6}, "N 2p": {"electrons_per_atom": 4.2, "centre_eV": -2.18, "lower_mark_eV": -4.3, "upper_mark_eV": -0.6}}, "shares_within_0.3_eV_of_the_valence_band_top_percent": {"N 2p": 78, "Hf 5d": 10, "O 2p": 7, "the rest": 5}, "shares_within_0.3_eV_of_the_conduction_band_bottom_percent": {"Hf 5d": 89, "N 2p": 6, "O 2p": 3, "the rest": 3}, "shares_of_the_highest_filled_state_percent": {"N 2p": 79, "O 2p": 9, "Hf 5d": 7, "the rest": 4}, "shares_of_the_lowest_empty_state_percent": {"Hf 5d": 91, "N 2p": 5, "O 2p": 2, "the rest": 2}}, "ground_state": {"method": "r²SCAN", "program": "our DFT code", "energy_above_hull_meV_per_atom": 0, "magnetic_order": "none"}, "run_times": {"this_property": ["Our DFT code, r²SCAN single point with density of states (40 atoms, 4×4×4 k-mesh, 8×8×8 k-mesh for the density of states): 15 min on 16 vCPUs (AMD EPYC)."]}}